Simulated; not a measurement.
{"formula": "V6SnAs", "space_group": "Pm-3", "property": "relaxed structure and formation energy", "method": {"name": "r²SCAN", "program": "dft", "known_error": "On alloys and other crystals with few anions or none in our tests, it missed measured formation enthalpies by 0.05 eV per atom and volumes by 1.5% on average. Its competing phases and elements may have used one too. Put on one zero, their energies agreed within 0.13 meV per atom in nine of ten, but about one magnetic run in fifty ended in another state."}, "notes": ["A learned potential took the relaxation's first steps, and DFT finished it. No distortion of lower symmetry was looked for, except any that an order of spins or orbitals brings, so the crystal may be unstable against one.", "The values with spin–orbit coupling rest on a further run, with no atom moved. All the others leave it out.", "The hull is built from a list of measured and predicted phases of these elements, in the same method. Most of those were relaxed by a learned potential and then loosely by DFT, which in a few left the potential's cell as it was.", "In our tests the cohesive energies of 22 transition metals missed by 0.4 eV per atom on average, and a compound carries its elements' errors in proportion.", "The states at the Fermi level are averaged over about 0.1 eV.", "Our list of phases has no other structure of this formula, so none was compared.", "r²SCAN puts grey tin, the reference for Sn, about 0.1 eV per atom too far below white tin, the metal (against the real difference in Mehl et al., arXiv:2010.07168). So a metal's formation energy can be about 0.1 eV too high for each Sn atom, as our fit to measured intermetallics also finds, with a wide scatter. That changes its energy above the hull only where elemental Sn is a competing phase."], "values": {"formation_energy_eV_per_atom": -0.299, "energy_above_hull_meV_per_atom": 38, "cohesive_energy_eV_per_atom": 4.57, "band_gap_eV": 0.0, "states_at_fermi_level_per_eV_per_atom": 0.79, "unenhanced_sommerfeld_coefficient_mJ_per_K2_per_mol_of_atoms": 1.86, "density_g_per_cm3": 7.39, "volume_Å3_per_atom": 14.03, "magnetic_order": "none", "formation_energy_with_spin_orbit_eV_per_atom": -0.299, "band_gap_with_spin_orbit_eV": 0.0, "states_at_fermi_level_with_spin_orbit_per_eV_per_atom": 0.79, "dimensions_of_bonding": 3, "is_polar": false, "nearest_neighbours_Å": {"V–V": 2.3, "V–As": 2.67, "V–Sn": 2.72}, "neighbours": {"V": "10 V (1 at 2.30, 1 at 2.53 and 8 at 2.96 Å), 2 As at 2.67 Å and 2 Sn at 2.72 Å", "Sn": "12 V at 2.72 Å [icosahedron]", "As": "12 V at 2.67 Å [distorted AsV₁₂ icosahedron]"}, "lowest_mixture_of_other_formulas": [{"formula": "V3As", "space_group": "Pm-3n", "share_of_atoms": 0.5, "formation_energy_eV_per_atom": -0.527, "structure_is_from": "the Materials Project"}, {"formula": "V3Sn", "space_group": "Pm-3n", "share_of_atoms": 0.5, "formation_energy_eV_per_atom": -0.147, "structure_is_from": "the Materials Project"}], "energy_above_that_mixture_meV_per_atom": 38}, "structure": {"cell": {"a": 4.824}, "sites": [["V", "6f", 0.2618, 0, 0.5], ["Sn", "1a", 0, 0, 0], ["As", "1b", 0.5, 0.5, 0.5]], "relaxed_in": "r²SCAN", "before_relaxation": {"source": "a calculated one from the Open Quantum Materials Database", "space_group": "Pm-3", "cell": {"a": 4.832}, "sites": [["V", "6f", 0.2647, 0, 0.5], ["Sn", "1a", 0, 0, 0], ["As", "1b", 0.5, 0.5, 0.5]]}}, "notes_on_the_results": {"notes": ["The formation energy is relative to bcc V, grey Sn and black As (not its usual form).", "The relaxed crystal is itself among the listed phases, one from OQMD.", "No lower state came from starting with parallel or opposed spins."]}, "run_times": {"relaxation_and_ground_state": ["The learned potential PET-OMat, first guess at the structure, which DFT may not use (8 atoms): 10 s on 4 vCPUs (AMD EPYC).", "r²SCAN single point, 8 runs (8 atoms): from 9 s (432 k-points, light settings) to 43 s (432 k-points, spin-polarised, light settings) on 4 vCPUs (AMD EPYC), summing to 2.1 min.", "r²SCAN single point, 3 runs (16 atoms, spin-polarised, light settings): from 8 s (6×6×6 k-mesh) to 20 s (216 k-points) on 16 vCPUs (AMD EPYC), summing to 37 s.", "r²SCAN relaxation (8 atoms, 432 k-points, 6 steps): 15 s on 4 vCPUs (AMD EPYC).", "r²SCAN single point with band energies (8 atoms, 432 k-points, bands at 121 k-points): 16 s on 4 vCPUs (AMD EPYC).", "r²SCAN single point with density of states (8 atoms, 250 k-points, 2,000-point k-mesh for the density of states): 13 s on 4 vCPUs (AMD EPYC).", "r²SCAN+SOC single point with density of states (8 atoms, 250 k-points, 2,000-point k-mesh for the density of states): 13 s on 16 vCPUs (AMD EPYC).", "Together these used 25 vCPU-minutes."]}}